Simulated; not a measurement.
{"material": "amorphous SiO₂/largely crystalline HfO₂ with an oxide layer of 75% Zr and 25% Nb", "family": "dipole layers between amorphous silica and largely crystalline hafnia", "design": {"dopant": "Nb", "codopant": "Zr", "share": 75}, "added_cations_1e14_per_cm2": {"Nb": 1.81, "Zr": 5.44}, "method": "Learned potentials made this structure. NEP89 quenched the two films, and PET-MAD relaxed them, and then, with every mass set to 25 u, melted the middle of the stack at 5000 K, held it at 3200 K for 4.5 ps, cooled it to 1400 K in 9 ps and then to 100 K, and relaxed it. r²SCAN at 500 eV (PAW, Γ point, dipole correction) then relaxed it for up to 12 steps, towards 0.12 eV/Å. Atoms tagged 0 stayed where the potentials put them, and those tagged 2 moved as one body. The undoped stacks' and crystalline oxides' values were calculated beforehand in the DFT code, with the same PAW files. A threshold shift is the vacuum step of a blank, which is the same stack with a layer of HfO₂, less this stack's.", "check_against_measurements": "This method missed its check: for six elements, differences between mean shifts were 0.32 V off, where 0.25 was allowed and predicting no change gives 0.44. That supports a large change's direction, and not its size. The other quantities are unchecked. No measured shift was compared for Nb. No measured shift was compared for Zr.", "limits": "There is no silicon channel, gate metal or fixed charge, and the layer was put at the interface by hand. The potentials have no explicit long-range electrostatics. PET-MAD's energies favour large dipoles more than r²SCAN's do, so it probably exaggerates differences between layers. The slab's free faces can set its gap. The melt's height is fixed by an assumed volume for each oxide, which the added thickness mostly repeats.", "note": "This is one small glass. Its step scatters from glass to glass by 0.6 to 1.2 V, depending on the layer, so only the mean of many is a prediction. A state's shares are as the DFT code divides it among the atoms, and another division would give other shares.", "zero_of_the_shifts": "The blank only adds HfO₂ to HfO₂, which should shift nothing, yet its vacuum step lies 0.26 ± 0.05 V from that of the stack with no layer, for an unknown cause. So the zero of these shifts is unsure by about that much, and those from the blank were mostly more negative than the measured ones. This layer's mean shift is negative from the blank and positive from the stack with no layer, so the calculation doesn't show which way it moves a threshold.", "threshold_shift_of_all_cells_V": {"mean": -0.087, "standard_error": 0.065, "cells": 128, "mean_from_the_stack_with_no_layer": 0.178}, "r2SCAN": {"vacuum_step_hafnia_less_silica_eV": -1.802, "slab_gap_eV": 3.417, "highest_filled_state_shares": {"O": 0.96, "Si": 0.01, "Hf": 0.03, "Nb": 0.0, "Zr": 0.01}, "lowest_empty_state_shares": {"O": 0.3, "Si": 0.01, "Hf": 0.0, "Nb": 0.62, "Zr": 0.06}, "threshold_shift_V": 0.112, "largest_force_left_eV_per_angstrom": 0.117, "dopants": {"Nb": {"effective_coordination_number": 5.2, "oxygen_bond_angstrom": 1.961, "share_of_its_oxygens_on_Si": 0.58, "share_of_its_oxygens_on_Hf": 0.08}, "Zr": {"effective_coordination_number": 5.39, "oxygen_bond_angstrom": 2.087, "share_of_its_oxygens_on_Si": 0.33, "share_of_its_oxygens_on_Hf": 0.48}}, "Si_O_Si_bridges": 40, "oxygens_on_one_Si": 16, "O_O_bonds": 0}, "structure_from_the_learned_potentials": {"cell_angstrom": [10.5, 10.5, 29.0], "elements": "O O O O O O O O O Si O O Si Si O Si Si Si O O O O O O O Si O O O O O Si O O O O O O O O O O Si Si Si O Si O O O Si O O O Si Si O O Si Si Si O Si O Si Si O O Si O Si Si O Hf O O O O O O O Hf Hf O O O Hf Hf O Hf O O O Hf Hf O Hf O O O Hf O O O O O O Hf O O O O Hf O O Hf O Hf Hf O O O O Hf O Hf O O O O O Hf O Hf Hf O Hf Hf O Hf O Hf O O O Nb O O O Zr O O O O Nb O O O Zr O Zr O Zr O O Zr O O Zr", "tags": "1001000100101011101011011101100011011110001100100000001011101111101100002221211212211121211222111111121212112122211111221221121112222212212221221111111111111111111111111", "positions_angstrom": [[0.639, 1.377, 10.105], [7.977, 2.748, 6.805], [0.426, 9.484, 7.388], [4.673, 6.134, 13.588], [2.584, 2.646, 5.678], [4.185, 0.449, 6.139], [9.515, 9.741, 5.201], [2.667, 5.362, 12.122], [2.039, 4.202, 7.704], [7.746, 1.691, 8.001], [8.048, 10.428, 11.717], [6.371, 1.012, 7.544], [2.101, 0.951, 9.451], [0.568, 9.525, 5.761], [2.171, 1.138, 14.535], [5.197, 4.694, 9.521], [1.613, 6.275, 11.31], [9.56, 9.828, 8.176], [6.957, 8.787, 9.979], [1.297, 8.131, 5.264], [8.534, 5.987, 10.133], [3.074, 1.728, 10.488], [8.597, 4.931, 5.564], [8.707, 7.903, 11.806], [7.437, 2.145, 9.501], [0.167, 1.991, 11.529], [0.085, 3.268, 6.176], [8.265, 5.433, 12.744], [5.135, 5.249, 11.071], [8.351, 9.051, 7.42], [9.152, 0.88, 8.005], [5.559, 10.349, 6.797], [4.653, 1.14, 13.986], [0.119, 6.082, 11.873], [2.138, 6.81, 7.44], [2.267, 9.853, 9.687], [9.52, 9.348, 9.723], [4.972, 3.089, 9.632], [1.595, 5.75, 9.786], [9.245, 4.48, 8.148], [2.243, 1.184, 7.83], [7.773, 6.522, 7.515], [9.034, 6.325, 11.635], [4.236, 5.091, 12.428], [9.147, 3.828, 6.64], [1.614, 5.299, 5.381], [2.515, 4.281, 16.191], [8.038, 7.598, 5.178], [1.598, 0.23, 5.428], [6.657, 4.666, 8.775], [1.607, 3.85, 6.186], [4.051, 5.562, 8.698], [10.165, 6.702, 6.544], [6.602, 9.758, 5.657], [6.0, 1.987, 10.246], [1.216, 6.734, 6.105], [4.296, 3.524, 13.005], [6.804, 4.02, 14.409], [5.512, 9.418, 9.627], [2.69, 1.112, 6.261], [8.351, 4.621, 14.155], [4.4, 8.61, 10.486], [8.312, 9.126, 10.817], [5.441, 0.476, 10.088], [2.926, 9.107, 10.976], [8.066, 5.465, 8.696], [1.402, 2.659, 12.418], [6.33, 2.231, 11.816], [8.619, 6.443, 6.142], [5.19, 9.317, 8.029], [2.451, 5.576, 8.452], [8.099, 9.102, 5.808], [5.441, 4.001, 22.004], [3.972, 7.501, 23.392], [2.676, 2.254, 23.767], [1.535, 5.656, 20.096], [5.118, 9.251, 23.817], [4.044, 5.779, 19.911], [6.873, 7.651, 18.193], [7.971, 4.002, 21.814], [2.675, 5.846, 15.838], [6.558, 5.751, 22.295], [1.307, 2.254, 22.292], [9.372, 1.966, 19.714], [1.427, 7.523, 18.239], [9.296, 2.775, 11.374], [1.309, 9.253, 22.289], [5.563, 5.849, 18.494], [10.37, 2.251, 23.818], [2.715, 0.572, 19.566], [5.702, 9.619, 16.298], [2.677, 9.256, 23.764], [2.675, 5.757, 23.766], [3.972, 0.501, 23.394], [8.435, 3.858, 19.722], [1.732, 2.339, 20.131], [9.985, 1.898, 17.741], [4.16, 2.078, 19.454], [9.359, 5.728, 19.913], [5.946, 6.352, 16.282], [5.332, 9.238, 18.427], [2.722, 7.503, 21.807], [1.503, 9.271, 20.12], [5.116, 5.75, 23.817], [8.011, 2.109, 17.288], [7.926, 5.754, 23.771], [6.741, 5.952, 20.191], [3.059, 3.899, 19.627], [0.191, 4.003, 22.005], [6.486, 0.432, 18.346], [0.192, 7.503, 22.004], [10.37, 9.253, 23.817], [9.222, 7.502, 23.397], [8.193, 8.981, 15.669], [6.909, 2.296, 20.124], [4.243, 6.895, 15.343], [2.058, 7.82, 11.404], [0.182, 9.179, 18.545], [3.97, 4.0, 23.395], [7.972, 0.502, 21.812], [9.338, 9.142, 20.014], [7.928, 2.254, 23.772], [7.973, 7.501, 21.813], [0.339, 5.721, 18.496], [6.757, 9.19, 20.163], [6.559, 2.253, 22.297], [3.644, 10.478, 17.697], [4.579, 4.117, 18.13], [3.992, 9.288, 19.916], [2.721, 0.503, 21.808], [5.444, 0.503, 22.005], [9.224, 0.501, 23.396], [0.193, 0.502, 22.001], [1.307, 5.754, 22.291], [2.92, 7.509, 19.671], [5.118, 2.252, 23.822], [6.56, 9.252, 22.294], [8.028, 0.374, 19.717], [5.446, 7.502, 22.004], [9.222, 4.002, 23.399], [7.927, 9.255, 23.77], [8.163, 7.449, 19.768], [2.719, 4.003, 21.81], [10.369, 5.753, 23.819], [7.063, 4.303, 18.327], [5.407, 2.77, 14.654], [2.033, 4.326, 17.807], [3.888, 3.578, 15.617], [9.43, 7.314, 17.897], [7.446, 0.349, 16.247], [4.255, 7.477, 18.025], [9.289, 3.292, 14.048], [9.919, 3.929, 18.168], [10.227, 1.017, 12.874], [0.536, 2.067, 14.435], [1.239, 3.564, 15.471], [5.498, 1.794, 16.353], [8.681, 5.69, 15.328], [5.905, 2.545, 18.269], [9.057, 10.41, 17.89], [3.928, 10.488, 15.682], [1.055, 0.516, 18.22], [3.203, 1.612, 12.47], [10.103, 1.223, 15.768], [2.998, 10.154, 12.206], [7.892, 7.223, 16.354], [7.22, 1.363, 14.498], [3.49, 8.7, 15.108], [8.094, 1.661, 12.629]]}, "structure_after_r2SCAN": {"cell_angstrom": [10.5, 10.5, 29.0], "elements": "O O O O O O O O O Si O O Si Si O Si Si Si O O O O O O O Si O O O O O Si O O O O O O O O O O Si Si Si O Si O O O Si O O O Si Si O O Si Si Si O Si O Si Si O O Si O Si Si O Hf O O O O O O O Hf Hf O O O Hf Hf O Hf O O O Hf Hf O Hf O O O Hf O O O O O O Hf O O O O Hf O O Hf O Hf Hf O O O O Hf O Hf O O O O O Hf O Hf Hf O Hf Hf O Hf O Hf O O O Nb O O O Zr O O O O Nb O O O Zr O Zr O Zr O O Zr O O Zr", "tags": "1001000100101011101011011101100011011110001100100000001011101111101100002221211212211121211222111111121212112122211111221221121112222212212221221111111111111111111111111", "positions_angstrom": [[0.615, 1.447, 9.997], [7.977, 2.748, 6.805], [0.426, 9.484, 7.388], [4.696, 6.214, 13.511], [2.584, 2.646, 5.678], [4.185, 0.449, 6.139], [9.515, 9.741, 5.201], [2.655, 5.418, 12.106], [2.039, 4.202, 7.704], [7.746, 1.691, 8.001], [8.025, 10.486, 11.64], [6.371, 1.012, 7.544], [2.071, 0.954, 9.418], [0.568, 9.525, 5.761], [2.188, 1.216, 14.392], [5.195, 4.7, 9.5], [1.587, 6.304, 11.29], [9.56, 9.828, 8.176], [6.932, 8.79, 9.987], [1.297, 8.131, 5.264], [8.544, 6.065, 10.093], [3.065, 1.738, 10.42], [8.597, 4.931, 5.564], [8.692, 7.952, 11.823], [7.421, 2.133, 9.504], [0.169, 2.118, 11.391], [0.085, 3.268, 6.176], [8.212, 5.469, 12.655], [5.143, 5.271, 11.037], [8.351, 9.051, 7.42], [9.152, 0.88, 8.005], [5.559, 10.349, 6.797], [4.694, 1.149, 13.796], [0.096, 6.108, 11.859], [2.138, 6.81, 7.44], [2.205, 9.863, 9.678], [9.514, 9.342, 9.718], [4.946, 3.097, 9.58], [1.584, 5.751, 9.778], [9.245, 4.48, 8.148], [2.243, 1.184, 7.83], [7.773, 6.522, 7.515], [9.023, 6.381, 11.598], [4.228, 5.162, 12.381], [9.147, 3.828, 6.64], [1.614, 5.299, 5.381], [2.551, 4.311, 15.993], [8.038, 7.598, 5.178], [1.598, 0.23, 5.428], [6.657, 4.666, 8.775], [1.607, 3.85, 6.186], [4.051, 5.562, 8.698], [10.165, 6.702, 6.544], [6.602, 9.758, 5.657], [5.962, 2.0, 10.211], [1.216, 6.734, 6.105], [4.278, 3.586, 12.922], [6.827, 4.066, 14.321], [5.491, 9.422, 9.628], [2.69, 1.112, 6.261], [8.366, 4.669, 14.058], [4.36, 8.624, 10.472], [8.297, 9.148, 10.799], [5.418, 0.482, 10.092], [2.887, 9.127, 10.955], [8.066, 5.465, 8.696], [1.405, 2.758, 12.296], [6.286, 2.306, 11.776], [8.619, 6.443, 6.142], [5.19, 9.317, 8.029], [2.451, 5.576, 8.452], [8.099, 9.102, 5.808], [5.496, 4.07, 21.745], [4.026, 7.571, 23.132], [2.731, 2.324, 23.507], [1.584, 5.736, 19.841], [5.173, 9.32, 23.558], [4.1, 5.868, 19.657], [6.916, 7.738, 17.959], [8.026, 4.072, 21.555], [2.722, 5.875, 15.644], [6.613, 5.82, 22.036], [1.362, 2.324, 22.032], [9.428, 2.031, 19.472], [1.47, 7.588, 17.978], [9.307, 2.92, 11.244], [1.363, 9.322, 22.03], [5.623, 5.903, 18.252], [10.424, 2.32, 23.559], [2.764, 0.638, 19.313], [5.725, 9.656, 16.053], [2.732, 9.325, 23.505], [2.73, 5.826, 23.506], [4.026, 0.57, 23.135], [8.489, 3.93, 19.463], [1.785, 2.406, 19.879], [10.04, 1.979, 17.505], [4.214, 2.139, 19.212], [9.413, 5.8, 19.664], [6.009, 6.414, 16.08], [5.38, 9.302, 18.174], [2.776, 7.572, 21.548], [1.554, 9.337, 19.855], [5.171, 5.82, 23.557], [8.05, 2.176, 17.087], [7.98, 5.823, 23.511], [6.802, 6.023, 19.938], [3.122, 3.961, 19.39], [0.246, 4.073, 21.746], [6.53, 0.484, 18.1], [0.247, 7.573, 21.744], [10.424, 9.322, 23.558], [9.277, 7.572, 23.138], [8.259, 9.073, 15.447], [6.963, 2.363, 19.872], [4.253, 7.013, 15.255], [2.007, 7.852, 11.383], [0.224, 9.249, 18.285], [4.025, 4.07, 23.136], [8.026, 0.572, 21.553], [9.397, 9.214, 19.772], [7.982, 2.324, 23.512], [8.028, 7.571, 21.553], [0.378, 5.79, 18.251], [6.812, 9.261, 19.913], [6.614, 2.322, 22.037], [3.688, 10.546, 17.483], [4.64, 4.185, 17.911], [4.048, 9.326, 19.668], [2.776, 0.572, 21.549], [5.498, 0.572, 21.745], [9.279, 0.571, 23.136], [0.247, 0.572, 21.741], [1.361, 5.824, 22.032], [2.961, 7.574, 19.404], [5.173, 2.321, 23.562], [6.614, 9.322, 22.035], [8.082, 0.446, 19.461], [5.5, 7.571, 21.744], [9.276, 4.071, 23.139], [7.982, 9.324, 23.51], [8.217, 7.528, 19.518], [2.774, 4.072, 21.551], [10.423, 5.822, 23.56], [7.119, 4.379, 18.075], [5.444, 2.798, 14.455], [2.085, 4.364, 17.603], [3.883, 3.54, 15.463], [9.466, 7.397, 17.663], [7.494, 0.405, 16.031], [4.283, 7.536, 17.724], [9.314, 3.358, 13.913], [9.968, 3.995, 17.937], [10.229, 1.105, 12.693], [0.535, 2.137, 14.26], [1.236, 3.61, 15.318], [5.538, 1.831, 16.146], [8.753, 5.736, 15.202], [5.961, 2.61, 18.03], [9.102, 10.482, 17.66], [3.928, 10.548, 15.468], [1.098, 0.586, 17.968], [3.191, 1.647, 12.38], [10.085, 1.248, 15.547], [2.969, 10.185, 12.174], [7.927, 7.319, 16.126], [7.24, 1.446, 14.306], [3.419, 8.771, 14.955], [8.114, 1.756, 12.459]]}, "run_times": ["melt and quench of 2 cells with the learned potential PET-MAD, 64 runs (169 atoms): 2,537 to 5,374 s each on 4 vCPUs (AMD EPYC, Intel Xeon).", "r²SCAN relaxation, 128 runs (169 atoms): 93 to 1,081 s each on 16 vCPUs (AMD EPYC, Intel Xeon).", "HSE06 single point, 4 runs (169 atoms): 486 to 819 s each on 16 vCPUs (AMD EPYC, Intel Xeon)."]}